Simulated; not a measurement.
{"formula": "Na2Pb3USe6", "space_group": "C2/m", "property": "magnetic ground state among collinear orders", "method": {"name": "r²SCAN+rVV10", "program": "dft", "known_error": "On compounds of Ce, Yb and the actinides in our tests, it told rightly whether a magnet has a net moment or is an antiferromagnet in 29 of 41, and gave moments to 30 of 43 that have no magnetic order. Its competing phases and elements may have used any of our builds. Put on one zero, their energies agreed within 0.13 meV per atom in nine of ten, but about one magnetic run in fifty ended in another state."}, "notes": ["The moments are spins alone, and a site's is that within a sphere whose radius is about 0.4 of its atom's shortest bond.", "A label such as Se2 counts that element's sites, in the structure's order.", "The values with spin–orbit coupling rest on a further run, with no atom moved and the spins started along c. All the others leave it out. A small change in an actinide's spin doesn't show that the coupling matters little.", "A partly filled 5f shell has several states in r²SCAN, and a calculation can end in one that is up to 0.1 eV per atom above the lowest, with another gap and another ranking of the magnetic orders.", "The moments on uranium are the spins alone, without the orbital moment, which opposes the spin and is usually as large or larger. The real moments on uranium, and their order, may be quite different, or they may vanish.", "r²SCAN puts the filled 5f levels of uranium too high and the empty ones too low, so the real gap may be much wider than r²SCAN's.", "With spin–orbit coupling a gap in r²SCAN+rVV10 is usually too narrow, so it needn't be nearer the real one than the gap without."], "caution": "Some of these results are doubtful; see the notes after them.", "structure": {"cell": {"a": 7.366, "b": 12.681, "c": 7.465, "beta": 108.91}, "sites": [["Na", "4g", 0, 0.1667, 0], ["Pb", "2c", 0, 0, 0.5], ["Pb", "4h", 0, 0.3346, 0.5], ["U", "2b", 0, 0.5, 0], ["Se", "4i", 0.2646, 0, 0.2465], ["Se", "8j", 0.235, 0.3429, 0.2315]], "relaxed_in": "r²SCAN+rVV10", "starting_structure": "a calculated one from the Alexandria database"}, "values": {"magnetic_order": "antiferromagnetic", "kind_of_order_is_decided_in_this_method": false, "net_moment_μB_per_formula_unit": 0.0, "site_moments_μB": {"U": [2.02, -2.02], "Se2": [0.03, -0.03]}, "with_spin_orbit": {"sizes_of_spin_moments_μB": {"U": 1.87}}, "without_it_on_the_same_k_points": {"sizes_of_spin_moments_μB": {"U": 2.02}}, "list_of_orders": [{"order": "the ground state's order (spins opposed in all of the U–U pairs at 7.33 Å, none at 7.37 Å and all at 7.47 Å)", "energy_meV_per_magnetic_atom": -0.8}, {"order": "spins opposed in half of the U–U pairs at 7.33 Å, all at 7.37 Å and all at 7.47 Å", "energy_meV_per_magnetic_atom": -0.1}, {"order": "spins opposed in half of the U–U pairs at 7.33 Å, all at 7.37 Å and none at 7.47 Å", "energy_meV_per_magnetic_atom": 0.0}, {"order": "parallel spins", "energy_meV_per_magnetic_atom": 0}]}, "ground_state": {"method": "r²SCAN+rVV10", "program": "dft", "energy_above_hull_meV_per_atom": 13}, "notes_on_the_results": {"notes": ["By their coarse meshes of k-points, the list's energies can be several meV off.", "The magnetic order is undecided, since the lowest states are too close to rank with confidence. One of them has a net moment of 2.0 μB per formula unit, and the values are for another. Spins are opposed in all of the U–U pairs at 7.33 Å and in none at 7.37 Å. With its spins parallel, the net moment is 2.00 μB per formula unit, which counts the spin outside the spheres too. The spins lie 7.3 Å or more apart and hardly couple, so they would be paramagnetic at all but the lowest temperatures.", "This is the lowest state found from seven collinear starts. The list's distances and energies, per U, are from rougher runs with fewer k-points, on the structure relaxed from parallel spins. With the full k-points, and relaxed only where that promised a gain, this state lies 0.7 meV per U below parallel spins. Relaxing this order promised next to no gain, so its structure is the one to which the parallel start relaxed. The gap depends on the order: in r²SCAN+rVV10 and on the same k-points, another state, with a net moment of 2.0 μB per formula unit, has a gap that is 0.24 eV narrower. The list leaves out further states, from 0.0 up.", "The ground state's band edges weren't searched for again with spin–orbit coupling, so its gap with that may be too wide."]}}